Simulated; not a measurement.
{"formula": "ZrSiO4", "space_group": "I4_1/amd", "property": "the band gap in LAK, TASK, mTASK or HLE17, semilocal stand-ins for a hybrid", "method": {"name": "a meta-GGA made for gaps, starting from the crystal as relaxed in r²SCAN", "program": "VASP 6.6.1", "settings": {"functional": "mTASK"}, "run_in": "mTASK", "in_general": "Each meta-GGA is self-consistent on the ground state's structure and magnetic order, without spin–orbit coupling. In our tests against measured gaps, mean errors for s–p semiconductors and wide-gap insulators were: TASK +0.1 and −0.5 eV, mTASK +0.4 and +0.5, LAK −0.2 and −2.4, HLE17 −0.3 and −1.7, and r²SCAN −0.6 and −2.5. All were low for oxides with empty d shells, and TASK averaged −0.7 in oxides and fluorides. VASP gives the levels, and our own scripts find the band edges. Any check in GPAW calls Libxc through a wrapper of our own for LAK and HLE17, and makes some of its PAW files afresh."}, "structure": {"origin_choice": 2, "cell": {"a": 6.624, "c": 5.988}, "sites": [["Zr", "4a", 0, 0.75, 0.125], ["Si", "4b", 0, 0.25, 0.375], ["O", "16h", 0, 0.066, 0.1959]], "relaxed_in": "r²SCAN", "starting_structure": "a measured one from the Crystallography Open Database"}, "values": {"band_gap_in_mTASK_in_eV": 6.3, "excess_of_the_least_direct_gap_over_the_band_gap_in_mTASK_in_eV": 0.18}, "notes_on_the_results": {"notes": ["Band gap in mTASK, by VASP, on the structure that r²SCAN gave: 6.30 eV, indirect, from Γ to a point near k = (0.42, 0.42, 0.5). The least direct gap is 6.48 eV, at Γ. Here k is in the reciprocal axes of the conventional cell.", "Band gap in r²SCAN itself, by our DFT code in the ground state: 5.24 eV, indirect, from Γ to a point near k = (0.42, 0.39, 0.45)."]}, "run_times": {"this_calculation": ["VASP, mTASK ground state and band-edge search (12 atoms, 4×4×4 k-mesh): 94 s on 16 vCPUs (AMD EPYC)."]}}